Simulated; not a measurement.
{"formula": "C7H9CuNO7P2", "space_group": "P-1", "property": "refractive index and optical absorption", "method": {"name": "r²SCAN+rVV10 by independent particles, moved to HSE06's gap, without excitons, local fields, phonons or spin–orbit coupling", "program": "dft", "known_error": "We have no test on magnets, and in our tests on 54 other crystals with direct gaps over 1.2 eV, it missed the refractive index measured below the gap by 3% on average."}, "notes": ["The onsets share the error of HSE06's gap. In our tests on nine magnetic oxides of copper, HSE06's gap was always wider than the measured one, by 1.4 eV on average.", "Coordinates of k are in the reciprocal axes of the conventional cell.", "The remaining notes are on the crystal's structure and ground state.", "r²SCAN binds monovalent Cu in oxides too weakly against divalent Cu and the metal, by about 0.1 eV for each Cu atom in our test against measurement. So it makes Cu₂O unstable against CuO and Cu, though the real one is stable.", "Without a U, the gap in r²SCAN+rVV10 of a compound with moments on an open d shell can be several times too narrow.", "r²SCAN+rVV10 can choose the wrong magnetic order, or give one to a crystal that really has none."], "caution": "Some of these results are doubtful; see the notes after them.", "structure": {"cell": {"a": 5.36, "b": 9.699, "c": 10.448, "alpha": 108.72, "beta": 100.15, "gamma": 101.27}, "sites": [["N", "2i", 0.0576, 0.1523, 0.2098], ["H", "2i", -0.0061, 0.9451, 0.7706], ["H", "2i", 0.0842, 0.5164, 0.7159], ["H", "2i", 0.0778, 0.602, 0.1394], ["H", "2i", 0.1332, 0.2406, 0.7713], ["H", "2i", 0.1991, 0.7641, 0.681], ["H", "2i", 0.2852, 0.5355, 0.0343], ["H", "2i", 0.3137, 0.0719, 0.0966], ["H", "2i", 0.2825, 0.4194, 0.4794], ["H", "2i", 0.4513, 0.3095, 0.0535], ["Cu", "2i", 0.2392, 0.9357, 0.4908], ["C", "2i", 0.0116, 0.3966, 0.2435], ["C", "2i", 0.0566, 0.7381, 0.7372], ["C", "2i", 0.1969, 0.4184, 0.1678], ["C", "2i", 0.2367, 0.1683, 0.1367], ["C", "2i", 0.2529, 0.5612, 0.1388], ["C", "2i", 0.3105, 0.3018, 0.1151], ["C", "2i", 0.4929, 0.6929, 0.2347], ["P", "2i", 0.4168, 0.8682, 0.2196], ["P", "2i", 0.4315, 0.2749, 0.5795], ["O", "2i", 0.1872, 0.1407, 0.5073], ["O", "2i", 0.1865, 0.8861, 0.291], ["O", "2i", 0.2823, 0.3322, 0.8143], ["O", "2i", 0.3321, 1.0038, 0.6919], ["O", "2i", 0.3316, 0.7436, 0.4783], ["O", "2i", 0.3451, 0.849, 0.0696], ["O", "2i", 0.3578, 0.4239, 0.5727]], "relaxed_in": "r²SCAN+rVV10", "starting_structure": "a measured one from the Crystallography Open Database"}, "values": {"refractive_index_at_long_wavelengths": 1.75, "electronic_permittivity": 3.06, "refractive_index_at_589_nm": 1.78, "refractive_index_at_589_nm_by_polarisation": {"at 43° from a": 1.68, "at 25° from b": 1.82, "at 29° from c": 1.84}, "birefringence_at_long_wavelengths": 0.143, "birefringence_at_589_nm": 0.153, "abbe_number": 30, "onset_of_direct_absorption_at_1_per_μm_eV": 3.61, "onset_above_band_gap_eV": 0.03, "onset_of_direct_absorption_at_10_per_μm_eV": 4.1, "direct_absorption_at_589_nm_per_μm": 0, "efficiency_of_an_ideal_solar_cell_0.5_μm_thick_by_direct_absorption_percent": 0.7}, "ground_state": {"method": "r²SCAN+rVV10", "program": "dft", "energy_above_hull_meV_per_atom": 208, "magnetic_order": "antiferromagnetic"}, "notes_on_the_results": {"notes": ["Every transition is moved up by 1.81 eV, which makes the least direct gap 3.58 eV, as in HSE06. That is also its band gap.", "The transition across r²SCAN+rVV10's least direct gap, at the zone-boundary point k = (0, 0, 0.5), is forbidden or nearly so: its Kane energy 2|p|²/m is under 0.01 eV. No transition at that point up to 3.0 eV higher has a mean Kane energy of 1 eV.", "Some polarisation reaches 1 per μm at 3.59 eV, but from 4.24 to 4.45 eV none does, and only at 4.57 eV do they all. The first polarisation lies at 45° from a and the last at 19° from a, 31° apart. In between, the strongest absorption falls back to 0.00 per μm, at 4.32 eV.", "Up to 11 eV, the mean ε₂, smoothed, has 5 peaks, of which the lowest in energy and the most prominent are 1.3 at 4.1 eV, 0.81 at 4.6 eV, 2.5 at 6.3 eV and 2.8 at 7.4 eV.", "The shift exceeds the gap that it corrects, so the strength of the absorption near the edge is uncertain. Where that absorption is strong, the index is uncertain too, even at long wavelengths. In a magnet one shift for all transitions is crude, and those within an ion's own shell, which colour many such crystals, are missing. Local fields would lower the index and the absorption most for light polarised perpendicular to its chains.", "A weaker band lies below the main absorption, and the onset at 1 per μm may be either's.", "The remaining notes are on the crystal's structure and ground state.", "The crystal's relaxation moved far from the starting structure.", "Its cell's c ends 6% longer than in the measured structure from which it began, which is beyond the usual error."]}, "run_times": {"this_property": ["HSE06 single point with band energies (54 atoms, 16 k-points, bands at 4 k-points, spin-polarised): 3.5 min on 16 vCPUs (AMD EPYC).", "r²SCAN+rVV10 single point with independent-particle optics, 2 runs (54 atoms, 96 k-points, spin-polarised): 4.7 min (1 k-point for the optics, 69 empty bands) and 55 min (124 empty bands) on 16 vCPUs (AMD EPYC).", "Together these used 17 vCPU-hours."]}}